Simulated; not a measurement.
{"formula": "BaAgTeCl", "space_group": "P4/nmm", "property": "band gap under pressure", "method": {"name": "r²SCAN+rVV10, from cells of slightly less and more volume with the shape and atoms relaxed, at 0 K", "program": "dft", "known_error": "In our tests of r²SCAN on nine mostly stiff crystals without moments, the gap's dE/d ln V was on average 1.0 eV from the measured one and its dE/dP 7 meV per GPa, though a soft crystal's error per GPa can be many times that."}, "notes": ["The slopes leave out spin–orbit coupling, which can change them.", "The remaining notes are on the crystal's structure and ground state.", "r²SCAN+rVV10 puts Cu's and Ag's filled d levels too high, so such a compound's gap is typically 0.6 to 1.1 eV too narrow, and can close.", "With spin–orbit coupling a gap in r²SCAN+rVV10 is usually too narrow, so it needn't be nearer the real one than the gap without."], "structure": {"origin_choice": 2, "cell": {"a": 4.784, "c": 9.999}, "sites": [["Ag", "2a", 0.75, 0.25, 0], ["Ba", "2c", 0.25, 0.25, 0.3074], ["Te", "2c", 0.25, 0.25, 0.8342], ["Cl", "2b", 0.75, 0.25, 0.5]], "relaxed_in": "r²SCAN+rVV10", "starting_structure": "a calculated one, made by putting other elements into a structure from the Materials Project or the Crystallography Open Database and relaxing it with the learned potential PET-OMat"}, "values": {"gap_slope_with_pressure_meV_per_GPa": -46.5, "gap_slope_with_log_volume_eV": 1.78, "least_direct_gap_slope_with_log_volume_eV": 1.78, "hydrostatic_bulk_modulus_GPa": 38.3}, "ground_state": {"method": "r²SCAN+rVV10", "program": "dft", "energy_above_hull_meV_per_atom": 2, "band_gap_eV": 1.7, "band_gap_with_spin_orbit_eV": 1.49, "magnetic_order": "none"}, "notes_on_the_results": {"notes": ["With 2% less and more volume (steps of 0.02 in ln V), and the shape and atoms relaxed, the pressure changes by +0.80 and −0.73 GPa, which is a bulk modulus of 38.3 GPa. Each 1% of volume changes a by 0.24% and c by 0.52%.", "The r²SCAN+rVV10 gap changes by −37 meV when squeezed and by +34 meV when stretched, so dE/d ln V is 1.78 eV and dE/dP is −46.5 meV per GPa.", "The gap stays direct, so the least direct gap has nearly the same slope."]}, "run_times": {"this_property": ["r²SCAN+rVV10 relaxation in a fixed cell, 7 runs (8 atoms, 192 k-points): from 7 s (1 step) to 12 s (3 steps) on 16 vCPUs (Intel Xeon), summing to 64 s.", "r²SCAN+rVV10 single point with band energies, 3 runs (8 atoms, 75 k-points, bands at 22 k-points): 10 s each on 4 vCPUs (Intel Xeon), summing to 30 s.", "Together these used 19 vCPU-minutes."]}}